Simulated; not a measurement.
{"molecule": "LaF2", "what": "The cross section and rate for the ionisation of lanthanum difluoride by electrons, with its polarisability, in the gas", "formula": "F2La", "about": "Each species is calculated as one molecule in vacuum, in its lowest form found. Molecules are chosen to fill series, and some have never been made.", "series": ["The ions of MF2, in the gas", "The ions of LaX2, in the gas", "The ions of LaFₙ, in the gas"], "method": {"structure": "The lowest form found of the neutral, a doublet, from starts that the learned potential OrbMol-v2 proposed. It was relaxed in ωB97X-D3(BJ), in PySCF.", "cross_section": "The binary-encounter-Bethe (BEB) model of Kim and Rudd (Phys. Rev. A 50, 3954), a formula with no fitted constant, on the binding and kinetic energies of Hartree–Fock orbitals from PySCF 2.15.1. Those are in def2-TZVP. The level with the largest share (98%) of the orbital that ωB97X-D3(BJ)'s ion lacks is moved to ωB97M-V's vertical ionisation energy, as is any that lies above that, and the others keep Hartree–Fock's energies, which are often too deep. The rates depend strongly on those levels, so they're rougher than the peak. It's the total over all the ions that a collision gives, but leaves out excitation followed by autoionisation. Orbitals of like energies are listed together. Atoms beyond Ne have that basis uncontracted, and SBKJC core potentials, after Huo and Kim (Chem. Phys. Lett. 319, 576). Ionisation from those cores is left out.", "on_G₀W₀'s_levels": "The same sum, on ωB97X-D3(BJ)'s orbitals in that basis, with their binding energies from PySCF's G₀W₀ (density-fitted, by analytic continuation), and with no level moved. Each estimates a band of the photoelectron spectrum, without spin–orbit coupling, though beyond about 20 eV a real band often breaks up into satellites. Levels that DFT puts deeper than 40 eV only keep DFT's energies, and are marked so. A level's make-up is Löwdin's, in the free atoms' orbitals. Each spin has levels of its own, which only roughly stand for the ion's multiplets.", "dipole_and_polarisability": "ωB97M-V without its VV10 term, in PySCF, with all electrons in x2c-TZVPPall and diffuse functions. The polarisability is the electronic part alone, from the dipole in small static fields."}, "checks_against_measurements": ["On 1 measured peak cross section of a transition metal's compound, BEB on Hartree–Fock's levels is off by 0.30 Å² (2.0%), but that is too few to judge. BEB on G₀W₀'s levels is off by 9.7%.", "The rates, and the cross sections away from the peak, aren't checked.", "On 23 measured first photoelectron bands of transition metals' compounds (mostly closed shells), G₀W₀ is off by a mean of 0.25 eV (2.6%) and at most 0.7 eV, which passes the limit of 5% that was set beforehand. Their deeper levels aren't checked.", "On 16 measured polarisabilities (of hydrides, halides, three metallocenes and OsO4), ωB97M-V is off by a mean of 0.31 Å³ (3.6%), which passes the limit of 6% that was set beforehand, as do its trends. It had no case like this one, so this counts as unchecked."], "vertical_ionisation_energy_eV": {"ωB97M-V": 5.71, "PBE0-D3(BJ)": 5.87, "r²SCAN-D4": 5.8, "B2GP-PLYP-D3(BJ)": 5.83, "CCSD(T)": 5.8}, "Hartree–Fock_orbitals_[binding_eV,kinetic_eV,electrons]": [[5.7, 7.6, 1, "moved to the ionisation energy"], [15.4, 81.6, 4], [15.9, 78.6, 4], [16.3, 78.0, 4], [28.5, 33.9, 2], [28.7, 29.2, 2], [28.9, 24.5, 2], [40.8, 100.8, 4], [50.0, 18.4, 2], [713.4, 1013.4, 4]], "BEB_cross_section_Å²": {"8 eV": 1.22, "10 eV": 2.02, "12 eV": 2.58, "15 eV": 3.08, "20 eV": 4.1, "30 eV": 5.47, "50 eV": 6.82, "70 eV": 7.21, "100 eV": 7.12, "200 eV": 5.92, "500 eV": 3.67, "1000 eV": 2.28}, "its_peak": {"eV": 78, "Å²": 7.23}, "BEB_rate_coefficient_for_Maxwellian_electrons_m³_per_s": {"kT = 2 eV": {"value": 2.4e-15, "with_the_methods'_highest_and_lowest_ionisation_energies": [2.1e-15, 2.4e-15]}, "kT = 3 eV": {"value": 8.2e-15, "with_the_methods'_highest_and_lowest_ionisation_energies": [7.4e-15, 8.2e-15]}, "kT = 5 eV": {"value": 2.5e-14, "with_the_methods'_highest_and_lowest_ionisation_energies": [2.3e-14, 2.5e-14]}, "kT = 10 eV": {"value": 7.2e-14, "with_the_methods'_highest_and_lowest_ionisation_energies": [6.9e-14, 7.2e-14]}}, "on_G₀W₀'s_levels": {"G₀W₀_levels_[binding_eV,kinetic_eV,electrons,make-up]": [[5.9, 9.4, 1, "68% La 6s, 22% La 5d"], [13.3, 83.3, 4, "94% F 2p"], [13.6, 79.1, 4, "94% F 2p"], [14.0, 78.0, 4, "90% F 2p"], [25.9, 38.1, 2, "84% La 5p"], [26.4, 31.8, 2, "91% La 5p"], [26.6, 24.4, 2, "99% La 5p"], [34.6, 98.5, 4, "86% F 2s"], [44.8, 17.8, 2, "98% La 5s", "DFT's"], [671.9, 1012.9, 4, "100% F 1s", "DFT's"]], "BEB_cross_section_Å²": {"8 eV": 0.968, "10 eV": 1.69, "12 eV": 2.21, "15 eV": 2.99, "20 eV": 4.43, "30 eV": 6.2, "50 eV": 7.89, "70 eV": 8.36, "100 eV": 8.26, "200 eV": 6.85, "500 eV": 4.22, "1000 eV": 2.61}, "its_peak": {"eV": 78, "Å²": 8.39}, "BEB_rate_coefficient_for_Maxwellian_electrons_m³_per_s": {"kT = 2 eV": 2e-15, "kT = 3 eV": 7.1e-15, "kT = 5 eV": 2.4e-14, "kT = 10 eV": 7.7e-14}, "agreement": "Its first level, at 5.89 eV, is 3% above ωB97M-V's vertical ionisation energy. Its peak is 16% above that on Hartree–Fock's levels, and its rate at kT = 3 eV is 13% below theirs."}, "in_ωB97M-V": {"dipole_moment_D": 3.49, "mean_polarisability_Å³": 21.9}, "atoms_in_ωB97X-D3(BJ)_Å": "La 0.000 0.000 0.000; F -1.973 -0.622 0.474; F 0.982 -1.368 -1.292", "run_times": ["ωB97X-D3(BJ) relaxations of a neutral species, with its vibrations, and its single points in four functionals and with spin–orbit coupling, and its ions at that structure, its Hartree–Fock orbitals and its dipole in small fields, in PySCF (3 atoms): 240 s on 4 vCPUs (AMD EPYC).", "ωB97X-D3(BJ) single points of a neutral and its cation, with the neutral's Hartree–Fock orbitals and G0W0 levels, in PySCF (3 atoms): 20 s on 4 vCPUs (AMD EPYC)."]}